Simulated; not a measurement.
{"formula": "YAg4Au", "space_group": "F-43m", "property": "electric field gradients and quadrupole couplings", "method": {"name": "r²SCAN", "program": "dft", "known_error": "In our tests on 74 crystals, 83 quadrupole couplings of various elements lay typically 10% from the measured ones, and within 25% four times in five, though small ones can be far off."}, "notes": ["The gradients are for atoms at rest. Vzz is the tensor's principal value of largest size.", "Spin–orbit coupling is left out, which can move the gradients at and beside Au. In our tests it moved some heavy elements' by next to nothing, and Bi's in Bi₂Se₃ by over half."], "values": {"sites": {"Y": {"Vzz_1e21_V_per_m2": 0.0}, "Ag": {"Vzz_1e21_V_per_m2": -7.4, "asymmetry": 0.0, "Vzz_axis": "along ⟨111⟩"}, "Au": {"Vzz_1e21_V_per_m2": 0.0}}}, "structure": {"cell": {"a": 7.724}, "sites": [["Y", "4a", 0, 0, 0], ["Ag", "16e", 0.6246, 0.6246, 0.6246], ["Au", "4c", 0.25, 0.25, 0.25]], "relaxed_in": "r²SCAN", "starting_structure": "a calculated one from the Alexandria database"}, "ground_state": {"method": "r²SCAN", "program": "dft", "energy_above_hull_meV_per_atom": 88, "magnetic_order": "none"}, "notes_on_the_results": {"notes": ["Among the atoms of Ag, Vzz lies along 4 different directions.", "By Löwdin's projections, Ag's d orbitals hold 9.83 electrons, and dxy + dx²−y² − (dxz + dyz)/2 − dz² is −0.01, with z along the axis of Vzz. These counts move charge from anions to cations, so they compare only between sites with like neighbours, and to about 0.03 electron. A positive imbalance makes Vzz more positive, but uneven p orbitals, which aren't counted, often outweigh it."]}, "run_times": {"this_property": ["r²SCAN single point with electric field gradients, 2 runs (6 atoms): 22 s (12×12×12 k-mesh) and 55 s (15×15×15 k-mesh) on 4 vCPUs (Intel Xeon).", "r²SCAN single point (6 atoms, 9×9×9 k-mesh): 14 s on 4 vCPUs (Intel Xeon).", "Together these used 6.1 vCPU-minutes."]}}